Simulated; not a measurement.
{"formula": "ZrAl2", "space_group": "P6_3/mmc", "property": "relaxed structure and ground state", "method": {"name": "r²SCAN+D4", "program": "dft", "in_general": "The crystal is relaxed with density functional theory in a plane-wave PAW code, using r²SCAN+D4, with spin. That is r²SCAN, a meta-GGA functional, with the D4 correction for dispersion forces. DFT starts from a learned potential's guess (PET-MAD or PET-OMat) where that lies near the starting structure, and from the starting structure too where the guess goes far. A few collinear magnetic orders are tried wherever a moment survives, and the relaxation keeps the starting symmetry unless such an order lowers it. All this is at 0 K, for perfectly ordered crystals, without zero-point energy, spin–orbit coupling or a Hubbard U. D4 adds an attraction between pairs of atoms, whose strength goes by their elements, their numbers of neighbours and their estimated charges, and a term for triples. For many elements the pairs' strength can change abruptly with the number of neighbours, which put steps of up to 40 meV per atom in the energies of their measured crystals as we scaled the cells. Such steps turned up with Be, Na, Mg, K, Ca, Cr, Mn, Fe, Co, Ni, Rb, Sr, Tc, Ru, Pd, In, Sn, Cs, Ba, Eu, Re, Os, Tl and Pb, though seldom with some of them. Smaller ones, of up to about 7 meV per atom, also turned up with some of the other elements, most often Mo and W."}, "structure": {"cell": {"a": 5.27, "c": 8.707}, "sites": [["Zr", "4f", "1/3", "2/3", 0.0647], ["Al", "2a", 0, 0, 0], ["Al", "6h", 0.8292, 0.6584, 0.25]], "relaxed_in": "r²SCAN+D4", "starting_structure": "a calculated one from the Materials Project", "before_relaxation": {"space_group": "P6_3/mmc", "cell": {"a": 5.276, "c": 8.739}, "sites": [["Zr", "4f", "1/3", "2/3", 0.0651], ["Al", "2a", 0, 0, 0], ["Al", "6h", 0.8293, 0.6586, 0.25]]}}, "values": {"volume_Å3_per_atom": 17.45, "density_g_per_cm3": 4.6, "formation_energy_eV_per_atom": -0.606, "band_gap_eV": 0.0, "magnetic_order": "none"}, "notes_on_the_results": {"notes": ["Relaxed ZrAl₂: space group P6_3/mmc, 12 atoms in the primitive cell, 17.45 Å³ per atom, 4.60 g/cm³", "Neighbours: Zr has 12 Al (9 at 3.09 and 3 at 3.12 Å) and 4 Zr (1 at 3.23 and 3 at 3.24 Å). Al1 has 6 Al at 2.68 Å and 6 Zr at 3.09 Å [icosahedron]. Al2 has 6 Al (2 at 2.57, 2 at 2.68 and 2 at 2.70 Å) and 6 Zr (4 at 3.09 and 2 at 3.12 Å) [icosahedron].", "Formation energy: −0.606 eV per atom, from ω-Zr (space group P6/mmm; r²SCAN+D4 puts this form 13 meV per atom lower than hcp Zr) and fcc Al (space group Fm-3m).", "Magnetism: no moments. No lower state came from starting with parallel spins.", "Band gap (r²SCAN+D4): none, so it is a metal. The density of states at the Fermi level, averaged over about 0.1 eV, is 0.31 per eV per atom."]}, "run_times": {"this_calculation": ["r²SCAN+D4 single point, 5 runs (12 atoms): from 6 s (75 k-points, spin-polarised) to 14 s (600 k-points) on 4 vCPUs, summing to 44 s.", "r²SCAN+D4 relaxation (12 atoms, 245 k-points, 4 steps): 4 s on 16 vCPUs (AMD EPYC).", "r²SCAN+D4 single point with band energies (12 atoms, 320 k-points, bands at 125 k-points): 11 s on 16 vCPUs (Intel Xeon).", "Together these used 6.9 vCPU-minutes."]}}